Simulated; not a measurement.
{"formula": "Pd0.75Pt0.25Si", "space_group": "Pnma", "property": "random alloy", "of": {"alloy": "Pd1-xPtxSi", "x": 0.25}, "method": {"name": "r²SCAN on a special quasirandom cell of 64 atoms, at 0 K and without the entropy of mixing", "program": "The DFT code, and icet 4.0 for the arrangement", "known_error": "We have no test on such alloys, and in our tests on eight alloys of two metals, the mixing energy missed the measured or fitted one by 17 meV per atom on average, and by 48 in Cu–Au."}, "notes": ["Neither end member was found to have moments, and the cell was calculated without spin.", "The formation energy is relative to fcc Pd (ferromagnetic in r²SCAN, unlike the real metal; the moments lower that metal by about 10 meV per Pd atom), fcc Pt and diamond Si."], "values": {"mixing_energy_meV_per_atom": -7.1, "interaction_parameter_eV_per_shared_site": -0.076, "formation_energy_eV_per_atom": -0.562, "density_g_per_cm3": 8.76, "volume_Å3_per_atom": 14.84, "volume_above_vegards_law_percent": 0.0}, "structure": {"cell": {"a": 5.577, "b": 3.505, "c": 6.075}, "sites": [[{"Pd": 0.75, "Pt": 0.25}, "4c", 0.0014, 0.25, 0.1921], ["Si", "4c", 0.1774, 0.25, 0.5757]], "relaxed_in": "r²SCAN", "starting_structure": "one between the relaxed PdSi and PtSi, both begun in the structure of PdSi, which is a measured one from the Crystallography Open Database"}, "ground_state": {"method": "r²SCAN", "program": "dft", "energy_above_hull_meV_per_atom": 2}, "notes_on_the_results": {"notes": ["Among measured and predicted phases the hull is of PdPtSi2 (P2_1/m), Pd2Si (P-62m) and Si, and lies 9 meV per atom below the end members in this structure, from which the mixing energy is taken.", "The mixing energy takes the end members on the cell's own k-points, and would be −6.1 meV per atom with them on their usual meshes. In our tests on small cells of metals, the k-points left errors of up to 4 meV per atom in the mixing energy.", "The structure is the supercell's average, in PdSi's symmetry, and the atoms lie up to 0.07 Å from its sites. A learned potential took the relaxation's first steps, and DFT finished it.", "Another structure of this formula, one built by analogy with a form of Pd₃PtGe₄, in space group Pm, is level with the crystal, and has nearly the same volume."]}, "run_times": {"this_property": ["r²SCAN single point, 5 runs (8 atoms): from 6 s (280 k-points, light settings) to 14 s (90 k-points, spin-polarised) on 4 vCPUs, summing to 52 s.", "r²SCAN relaxation (8 atoms, 320 k-points, 6 steps): 20 s on 4 vCPUs (Intel Xeon Platinum 8488C).", "r²SCAN single point with band energies (8 atoms, 400 k-points, bands at 315 k-points): 14 s on 4 vCPUs (Intel Xeon 6975P-C).", "The learned potential PET-MAD, first guess at the structure, which DFT may not use (8 atoms): 11 s on 4 vCPUs (AMD EPYC).", "r²SCAN single point, 7 runs (8 atoms): from 7 s (72 k-points, spin-polarised) to 59 s (960 k-points) on 4 vCPUs (AMD EPYC), summing to 2.7 min.", "r²SCAN single point (64 atoms, 120 k-points): 3.7 min on 16 vCPUs (AMD EPYC).", "r²SCAN relaxation, 3 runs: from 9 s (8 atoms, 320 k-points, 6 steps) to 3.7 min (64 atoms, 4×4×4 k-mesh, 5 steps) on 16 vCPUs (AMD EPYC), summing to 4.1 min.", "r²SCAN single point with band energies (8 atoms, 400 k-points, bands at 307 k-points): 8 s on 16 vCPUs (AMD EPYC).", "The learned potential PET-MAD, relaxations of the shaken end members, with the choice of their supercell (64 atoms): 32 s on 4 vCPUs (AMD EPYC).", "icet and the learned potential PET-MAD, search for a special quasirandom structure, and its relaxation to start DFT from (64 atoms): 58 s on 4 vCPUs (AMD EPYC).", "Together these used 2.5 vCPU-hours.", "Its runs, timed or not, include those on its pure end members."]}}